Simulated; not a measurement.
{"formula": "Cu2ZnGeSe4", "space_group": "I-42m", "property": "point defect", "of": {"defect": "F on Se's site"}, "method": {"name": "r²SCAN supercell at one k-point, searched from several starting structures in PBEsol, corrected for its size, and set against HSE06's band edges, with the energies of the states that are stable or nearly so from a larger supercell of 128 atoms", "program": "VASP 6.6.1, with our DFT code for the band edges and the permittivity, and pydefect 0.10.1 for the correction", "known_error": "Twenty donors' levels were 0.15 eV from measured ones on average, but the seven deeper than 0.1 eV were 0.4 off and the worst 1.4; formation energies were 0.5 eV off for Schottky and Frenkel pairs, nearly all in halides, and a like calculation of neutral oxygen vacancies was 0.8 eV off; those tests had no larger supercell and no host whose gap r²SCAN closes."}, "notes": ["F₂ is taken as no richer than at 1000 K and 1 bar, and all else is at 0 K.", "Only the nearest neighbours are listed, so longer bonds may be left out.", "The remaining notes are on the crystal's structure and ground state.", "Another structure of this formula, one from our own calculations in space group I-4, lies 5 meV per atom below the crystal.", "r²SCAN puts Cu's and Ag's filled d levels too high, so such a compound's gap is typically 0.6 to 1.1 eV too narrow, and can close."], "caution": "Some of these results are doubtful; see the notes after them.", "values": {"host_band_gap_eV": 0.8, "stable_charges": [1, -1], "transition_levels": [{"charges": "+1/-1", "above_valence_band_eV": 0.47, "below_conduction_band_eV": 0.33}], "formation_energy_with_fermi_level_at_valence_band_top_eV": {"+1": 1.15, "0": 1.84, "-1": 2.1}, "formation_energy_with_fermi_level_in_mid_gap_eV": 1.55, "growth_for_these_energies": {"favours_the_defect": "most", "chemical_potentials_from_elements_at_0_K_eV": {"F": -3.33, "Se": -0.48}, "in_equilibrium_with": ["the phases into which the crystal would decompose, in its place", "elemental Ge", "solid ZnSe from the Materials Project", "solid Cu₅Ge₂Se₇ (structure by analogy)", "solid ZnGeF₆ (structure by analogy)"]}}, "structure": {"cell": {"a": 5.58, "c": 11.187}, "sites": [["Cu", "4d", 0, 0.5, 0.25], ["Zn", "2a", 0, 0, 0], ["Ge", "2b", 0, 0, 0.5], ["Se", "8i", 0.2451, 0.2451, 0.3709]], "relaxed_in": "r²SCAN", "starting_structure": "a calculated one from the Materials Project"}, "ground_state": {"method": "r²SCAN", "program": "our DFT code", "energy_above_hull_meV_per_atom": 8, "magnetic_order": "none"}, "notes_on_the_results": {"notes": ["Charges from +1 to −1 were calculated, in a supercell of 48 atoms whose images lie 10.4 Å apart. There, at one mean-value k-point, away from Γ, VASP relaxed eleven defect structures with PBEsol, and then, with r²SCAN, the best at each charge that the defect held. A relaxation stops, often at its first step in the second functional, once it is predicted to gain under 4 meV more in the first or 8 meV in the second, and that gain is counted. One that runs out of steps may have up to 50 meV left. The size correction (after Kumagai and Oba) uses a static permittivity of 12.8 to 13.3 by axis, from our DFT code's perturbation theory with r²SCAN. That functional gives this crystal a direct gap of only 0.09 eV, so the permittivity is a rough one, from a coarse k-mesh that avoids the points of high symmetry.", "Aligned by the mean electrostatic potential, HSE06's valence-band top lies 0.54 eV below r²SCAN's, and its conduction-band bottom 0.16 eV above r²SCAN's, whose gap is 0.10 eV with the supercell's settings. Unless it is said below, a deep level stays put while those edges move, so its depth changes by that edge's shift.", "With r²SCAN, VASP also relaxed the states that are stable or nearly so in a larger supercell, of 128 atoms whose images lie 15.8 Å apart, and corrected them likewise. That changed their energies by +0.02 eV at +1, −0.06 eV at 0 and −0.08 eV at −1. The results include those changes, while the structures, the relaxation that follows a capture and any other state's energy are the first cell's. Counting from the valence-band top, the first cell alone gave (+1/−1) at 0.52 eV.", "The level (+1/−1) takes more than one electron at once (negative U), and there the charge 0 lies 0.22 eV higher.", "At a charge of +1, it has 1 Ge at 1.85 Å and 1 Zn at 2.37 Å, where Se had 2 Cu at 2.39 Å, 1 Ge at 2.41 Å and 1 Zn at 2.48 Å (of which 2 Cu are now 3.57 to 3.61 Å away), and lies 0.9 Å off the site. At a charge of −1, it has 1 Zn at 1.92 Å and 1 Cu at 2.18 Å, where Se had 2 Cu at 2.39 Å, 1 Ge at 2.41 Å and 1 Zn at 2.48 Å (of which 1 Cu is now 3.23 Å away and 1 Ge is now 2.83 Å away), and lies 0.9 Å off the site.", "These energies put the crystal 8 meV per atom above its competing phases of other formulas, which is within the functional's error, so it is taken as level with them, which narrows the chemical potentials' range or fixes them.", "The following capture's numbers are only for information, and aren't settled, since its level may in truth be shallow. At a charge of 0 the defect can capture an electron from the conduction-band bottom, which frees 0.55 eV. The atoms then move, by 7.7 amu^½ Å in mass-weighted distance, and give 0.82 eV to phonons, which is more than that, so it gives off no light. Of that relaxation, 0.03 eV is the correction for the cell's size, mostly for the ions' polarisation beyond it. The motion and its forces are only those within the cell. By the forces that set off that motion, the phonons' mean energy is 21 meV, and so the Huang–Rhys factor is 39. The two states' parabolas cross 0.02 eV up, which is the classical barrier to capture without light. Any error in HSE06's gap passes into these energies. This capture is at the level (0/−1), 0.25 eV above the valence-band top and 0.55 eV below the conduction-band bottom. That isn't among the levels above, since the state at a charge of 0 misses being stable by 0.22 eV where it comes nearest. In that state, with one unpaired electron and 41% of the atoms' spin on one Ge and one Se, it has 1 Zn at 1.98 Å and 1 Ge at 2.06 Å, where Se had 2 Cu at 2.39 Å, 1 Ge at 2.41 Å and 1 Zn at 2.48 Å (of which 2 Cu are now 3.46 Å away), and lies 0.8 Å off the site.", "These further numbers aren't settled. At a charge of 0 the search for a trapped electron found one that is bound by 0.03 eV, but only 17% of it lies on its leading atom. The distortion that traps the electron costs 0.47 eV, so that its light would peak at 0.30 eV."]}, "run_times": {"this_property": ["Our DFT code, r²SCAN single point (8 atoms, 75 k-points): 7 s on 4 vCPUs (AMD EPYC).", "Our DFT code, HSE06 single point with band energies, 2 runs (8 atoms, 5×5×5 k-mesh): 74 s (bands at 2 k-points) and 80 s (bands at 3 k-points) on 16 vCPUs (AMD EPYC).", "Our DFT code, HSE06 single point (8 atoms, 5×5×5 k-mesh): 39 s on 16 vCPUs (AMD EPYC).", "Our DFT code, r²SCAN single point with band energies (8 atoms, 147 k-points, bands at 4 k-points): 9 s on 4 vCPUs (AMD EPYC).", "Our DFT code, r²SCAN DFPT permittivity and Born charges with their ground state (8 atoms, 75 k-points): 11 min on 4 vCPUs (AMD EPYC).", "Our DFT code, r²SCAN DFPT Γ-point phonons with their ground state (8 atoms, 75 k-points): 12 min on 16 vCPUs (AMD EPYC).", "pydefect, finite-size charge corrections, 23 runs: 2 to 5 s each on 4 vCPUs (AMD EPYC), summing to 68 s.", "Its runs, timed or not, include those on the perfect crystal, and any on an element, but not those behind its hull of competing phases."]}}